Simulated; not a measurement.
{"formula": "ZnGeAsP", "space_group": "Cc", "property": "Seebeck coefficient against doping and temperature", "of": {"carriers": "electrons"}, "method": {"name": "Boltzmann equation at a constant relaxation time, on r²SCAN's bands with spin–orbit coupling", "program": "The DFT code and BoltzTraP2 26.3.1", "known_error": "In our only tests with gaps over 1 eV in r²SCAN, on three oxides and TiCoSb, whose gaps reach 2.2 eV, it fell short of all 14 measured coefficients, typically by a third."}, "notes": ["BoltzTraP2 interpolated the bands from 614 k-points that symmetry leaves distinct, and misses further points near the edges by about 2 meV.", "Each mass is that of one parabolic band with as many electrons and the same conductivity or Seebeck coefficient.", "The values without an axis are for grains of all orientations side by side. In so low a symmetry the axes are the conductivity's principal ones, which are found anew at each doping and temperature.", "While one sign of carrier conducts, the coefficient depends on how the relaxation time changes with energy, and not on its length. The second set of values has scattering in proportion to the density of states, which in doped crystals missed measurements by more, nearly always falling short, and sometimes had the wrong sign.", "Doping only moves the Fermi level in the static crystal's bands, which is crude at 10²¹ per cm³. Phonon drag and polarons are left out, and whether the crystal can be so doped or so heated isn't calculated.", "The remaining notes are on the crystal's structure and ground state.", "The gap in r²SCAN is typically 20 to 30% too narrow, by our tests."], "caution": "Some of these results are doubtful; see the notes after them.", "structure": {"cell": {"a": 7.87, "b": 7.863, "c": 6.72, "beta": 125.5}, "sites": [["Zn", "4a", 0, 0.1345, 0], ["Ge", "4a", 0.0136, 0.3798, 0.5001], ["As", "4a", 0.1341, 0.1245, 0.7501], ["P", "4a", 0.1317, 0.3781, 0.2505]], "relaxed_in": "r²SCAN", "starting_structure": "a calculated one from the Open Quantum Materials Database"}, "values": {"net_doping_per_cm3": [1e+18, 1e+19, 1e+20, 1e+21], "seebeck_coefficient_microvolt_per_K": {"300 K": [-424, -243, -113, -48], "600 K": [-572, -377, -207, -91], "900 K": [-654, -461, -275, -126]}, "seebeck_coefficient_with_scattering_by_density_of_states_microvolt_per_K": {"300 K": [-313, -142, -37, -11], "600 K": [-444, -252, -94, -22], "900 K": [-522, -331, -152, -39]}, "seebeck_coefficient_by_axis_microvolt_per_K": {"best conducting": {"300 K": [-411, -230, -103, -48], "600 K": [-555, -361, -194, -96], "900 K": [-639, -446, -262, -132]}, "second": {"300 K": [-410, -230, -110, -46], "600 K": [-564, -371, -205, -93], "900 K": [-652, -460, -275, -129]}, "third": {"300 K": [-488, -292, -129, -50], "600 K": [-606, -409, -226, -84], "900 K": [-673, -481, -289, -117]}}, "conductivity_over_relaxation_time_1e18_per_ohm_m_s": {"300 K": [0.12, 1.2, 11, 80], "600 K": [0.11, 1.1, 10, 76], "900 K": [0.092, 0.91, 8.8, 69]}, "conductivity_over_relaxation_time_by_axis_1e18_per_ohm_m_s": {"best conducting": {"300 K": [0.16, 1.6, 13, 82], "600 K": [0.13, 1.3, 11, 77], "900 K": [0.1, 0.99, 9.3, 71]}, "second": {"300 K": [0.14, 1.3, 11, 79], "600 K": [0.11, 1.1, 10, 75], "900 K": [0.092, 0.91, 8.7, 69]}, "third": {"300 K": [0.066, 0.75, 9.7, 78], "600 K": [0.086, 0.88, 9.1, 75], "900 K": [0.083, 0.83, 8.2, 67]}}, "undoped_seebeck_coefficient_microvolt_per_K": {"600 K": -298, "900 K": -186}, "undoped_seebeck_coefficient_with_scattering_by_density_of_states_microvolt_per_K": {"600 K": -182, "900 K": -103}, "undoped_seebeck_coefficient_by_axis_microvolt_per_K": {"best conducting": {"600 K": -386, "900 K": -217}, "second": {"600 K": -321, "900 K": -194}, "third": {"600 K": -161, "900 K": -146}}, "undoped_conductivity_over_relaxation_time_1e18_per_ohm_m_s": {"600 K": 0.0001, "900 K": 0.0092}, "undoped_conductivity_over_relaxation_time_by_axis_1e18_per_ohm_m_s": {"best conducting": {"600 K": 0.00011, "900 K": 0.0096}, "second": {"600 K": 0.0001, "900 K": 0.0091}, "third": {"600 K": 9.1e-05, "900 K": 0.0089}}, "undoped_carriers_of_each_sign_per_cm3": {"600 K": 590000000000000.0, "900 K": 6e+16}, "fermi_level_above_the_conduction_band_bottom_eV": {"300 K": [-0.05, 0.02, 0.12, 0.32], "600 K": [-0.18, -0.06, 0.08, 0.3], "900 K": [-0.35, -0.17, 0.02, 0.27]}, "conductivity_mass_in_electron_masses": {"300 K": [0.23, 0.23, 0.25, 0.35], "600 K": [0.26, 0.26, 0.28, 0.37], "900 K": [0.31, 0.31, 0.32, 0.41]}, "seebeck_mass_in_electron_masses": {"300 K": [0.58, 0.64, 0.9, 1.6], "600 K": [0.92, 0.94, 1.1, 1.6], "900 K": [1.2, 1.2, 1.3, 1.6]}, "highest_power_factor_over_relaxation_time_1e10_W_per_m_K2_s": {"300 K": 20, "600 K": 64, "900 K": 110}, "doping_at_that_power_factor_per_cm3": {"300 K": 4e+20, "600 K": 7e+20, "900 K": 9e+20}, "seebeck_coefficient_at_that_power_factor_microvolt_per_K": {"300 K": -68, "600 K": -106, "900 K": -135}, "with_a_coefficient_of_at_least_100_microvolt_per_K": {"highest_power_factor_over_relaxation_time_1e10_W_per_m_K2_s": {"300 K": 16}, "doping_at_that_power_factor_per_cm3": {"300 K": 1e+20}, "seebeck_coefficient_at_that_power_factor_microvolt_per_K": {"300 K": -101}}, "gap_of_these_bands_eV": 1.12}, "ground_state": {"method": "r²SCAN", "program": "dft", "energy_above_hull_meV_per_atom": 3, "magnetic_order": "none"}, "notes_on_the_results": {"notes": ["The bands have a gap of 1.12 eV, against a gap of 1.15 eV without spin–orbit coupling.", "Within 0.3 eV of their bottom, the conduction bands have minima at the zone-boundary point k = (0, 1, 0) (one valley), at the zone-boundary point k = (1, 0, −0.5) (one valley, 0.03 eV higher), at the zone-boundary point k = (1, 0, −0.5) (one valley, 0.05 eV higher), at Γ (one valley, 0.06 eV higher) and further off at other points. Here k is in the reciprocal axes of the conventional cell. Valleys with a barrier of under 15 meV between them count as one.", "The undoped values hang on the gap, and the coefficient above all on the assumption that electrons and holes have the same relaxation time. At 600 and 900 K they hold only for a perfect crystal, since a real one's defects can outnumber so few carriers. At 600 K the coefficient can be tens of μV/K off, since the sums count no state over 18 kT from the Fermi level. At 300 K the gap is too wide for the sums to give them.", "The highest power factor is sought among the dopings of 10¹⁷ to 10²¹ per cm³ that give the coefficient the carriers' own sign, and leave the Fermi level within 0.5 eV of the gap. At 300 K its coefficient is under 100 μV/K in size, so the carriers' own conduction of heat would leave a poor thermoelectric."]}, "run_times": {"this_property": ["r²SCAN+SOC single point with band energies, 4 runs (8 atoms, 60 k-points): from 9 s (bands at 17 k-points) to 54 s (bands at 295 k-points) on 16 vCPUs (AMD EPYC), summing to 2.2 min.", "BoltzTraP2, band interpolation and Boltzmann transport (8 atoms, 14 bands, 614 irreducible k-points): 37 s on 4 vCPUs (AMD EPYC).", "BoltzTraP2, band interpolation and search for valleys (8 atoms, 14 bands, 614 irreducible k-points): 33 s on 4 vCPUs (AMD EPYC).", "Together these used 40 vCPU-minutes."]}}